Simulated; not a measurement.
{"formula": "Bi2MoO6", "space_group": "P2_1/c", "property": "relaxed structure and ground state", "method": {"name": "PBEsol", "program": "dft", "in_general": "The crystal is relaxed with density functional theory in a plane-wave PAW code, using PBEsol, a GGA functional, with spin. DFT starts from a learned potential's guess (PET-MAD or PET-OMat) where that lies near the starting structure, and from the starting structure too where the guess goes far. A few collinear magnetic orders are tried wherever a moment survives, and the relaxation keeps the starting symmetry unless such an order lowers it. All this is at 0 K, for perfectly ordered crystals, without zero-point energy, spin–orbit coupling, a Hubbard U or long-range dispersion forces.", "caveats": ["Spin–orbit coupling, which is left out, may narrow this gap. In our tests on 266 insulators with bismuth, pooled over methods from PBE and r²SCAN to hybrids and G₀W₀, it took 0.45 eV off the gap in the median, and up to 1.7."]}, "values": {"volume_Å3_per_atom": 14.83, "density_g_per_cm3": 7.59, "formation_energy_eV_per_atom": -1.66, "band_gap_eV": 2.28, "least_direct_gap_eV": 2.28, "magnetic_order": "none"}, "structure": {"cell": {"a": 17.153, "b": 22.414, "c": 5.554, "beta": 90.44}, "sites": [["Bi", "4e", 0.0739, 0.1928, 0.0219], ["Bi", "4e", 0.089, 0.6911, 0.0547], ["Bi", "4e", 0.0902, 0.5685, 0.4929], ["Bi", "4e", 0.2423, 0.5689, 0.9959], ["Bi", "4e", 0.2427, 0.1945, 0.504], ["Bi", "4e", 0.2433, 0.6882, 0.5467], ["Bi", "4e", 0.408, 0.6945, 0.9824], ["Bi", "4e", 0.4138, 0.0643, 0.5038], ["Mo", "4e", 0.0842, 0.0668, 0.5003], ["Mo", "4e", 0.268, 0.0625, 0.0039], ["Mo", "4e", 0.415, 0.1824, 0.0193], ["Mo", "4e", 0.4188, 0.5549, 0.5076], ["O", "4e", 0.014, 0.0942, 0.704], ["O", "4e", 0.012, 0.2518, 0.2676], ["O", "4e", 0.0348, 0.0372, 0.2512], ["O", "4e", 0.04, 0.652, 0.3937], ["O", "4e", 0.1382, 0.0079, 0.6319], ["O", "4e", 0.1392, 0.1316, 0.4041], ["O", "4e", 0.1631, 0.6157, 0.7527], ["O", "4e", 0.1682, 0.7494, 0.2576], ["O", "4e", 0.176, 0.6172, 0.2554], ["O", "4e", 0.1788, 0.2487, 0.756], ["O", "4e", 0.205, 0.0103, 0.1317], ["O", "4e", 0.209, 0.1163, 0.8676], ["O", "4e", 0.3034, 0.6485, 0.8898], ["O", "4e", 0.3158, 0.1021, 0.2541], ["O", "4e", 0.3208, 0.0247, 0.7633], ["O", "4e", 0.3394, 0.2282, 0.1358], ["O", "4e", 0.3484, 0.7415, 0.259], ["O", "4e", 0.3523, 0.6028, 0.3658], ["O", "4e", 0.366, 0.5081, 0.7156], ["O", "4e", 0.3707, 0.138, 0.7843], ["O", "4e", 0.4626, 0.1433, 0.2601], ["O", "4e", 0.4748, 0.5201, 0.2699], ["O", "4e", 0.4775, 0.6004, 0.6942], ["O", "4e", 0.4861, 0.2269, 0.8852]], "relaxed_in": "PBEsol", "starting_structure": "a measured one from the Crystallography Open Database", "before_relaxation": {"space_group": "P2_1/c", "cell": {"a": 17.244, "b": 22.429, "c": 5.586, "beta": 90.49}, "sites": [["Bi", "4e", 0.0728, 0.1925, 0.0183], ["Bi", "4e", 0.0895, 0.6906, 0.0668], ["Bi", "4e", 0.0912, 0.5691, 0.4962], ["Bi", "4e", 0.2421, 0.5694, 0.9992], ["Bi", "4e", 0.2432, 0.1954, 0.4969], ["Bi", "4e", 0.2439, 0.6887, 0.563], ["Bi", "4e", 0.4067, 0.6938, 0.9903], ["Bi", "4e", 0.4111, 0.0641, 0.4994], ["Mo", "4e", 0.0837, 0.0686, 0.4985], ["Mo", "4e", 0.2672, 0.0616, 0.0025], ["Mo", "4e", 0.4161, 0.1829, 0.0125], ["Mo", "4e", 0.4179, 0.5567, 0.5033], ["O", "4e", 0.0128, 0.0942, 0.7], ["O", "4e", 0.0151, 0.2485, 0.276], ["O", "4e", 0.0359, 0.0424, 0.246], ["O", "4e", 0.0439, 0.6556, 0.411], ["O", "4e", 0.1361, 0.0092, 0.62], ["O", "4e", 0.1364, 0.134, 0.411], ["O", "4e", 0.1659, 0.6149, 0.749], ["O", "4e", 0.1684, 0.7495, 0.258], ["O", "4e", 0.172, 0.6158, 0.252], ["O", "4e", 0.1813, 0.2485, 0.748], ["O", "4e", 0.2039, 0.0088, 0.122], ["O", "4e", 0.2088, 0.1157, 0.871], ["O", "4e", 0.2982, 0.652, 0.904], ["O", "4e", 0.3129, 0.0991, 0.259], ["O", "4e", 0.3198, 0.0256, 0.76], ["O", "4e", 0.3415, 0.2281, 0.128], ["O", "4e", 0.3498, 0.7453, 0.253], ["O", "4e", 0.3515, 0.6045, 0.366], ["O", "4e", 0.3659, 0.5092, 0.709], ["O", "4e", 0.3733, 0.1375, 0.781], ["O", "4e", 0.4604, 0.1445, 0.253], ["O", "4e", 0.472, 0.5223, 0.269], ["O", "4e", 0.4753, 0.6016, 0.689], ["O", "4e", 0.4882, 0.2275, 0.883]]}}, "measured": ["The calculation began from the structure of COD 1525625 (Begue et al., Solid State Sciences, 2000)."], "notes_on_the_results": {"notes": ["Relaxed Bi₂MoO₆: space group P2_1/c, 144 atoms in the primitive cell, 14.83 Å³ per atom, 7.59 g/cm³", "Neighbours: Bi1 and Bi4 have 8 O (3 at 2.14 to 2.21 and 5 at 2.57 to 3.01 Å). Bi2 has 7 O at 2.19 to 2.79 Å [1 more O at 3.14 Å]. Bi3 and Bi6 have 8 O at 2.13 to 2.93 Å. Bi5 has 8 O at 2.16 to 2.97 Å. Bi7 has 7 O (3 at 2.13 to 2.15 and 4 at 2.63 to 2.91 Å) [BiO₃ trigonal pyramid; 1 more O at 3.12 Å]. Bi8 has 8 O at 2.33 to 2.64 Å. Mo1, Mo2, Mo3 and Mo4 have 4 O at 1.74 to 1.84 Å [MoO₄ tetrahedron, angles 104 to 124°]. O1, O6, O14, O15, O19, O20 and O21 have 1 Mo at 1.77 to 1.84 Å and 2 Bi (1 at 2.33 to 2.53 and 1 at 2.76 to 3.00 Å). O2 has 4 Bi (3 at 2.15 to 2.42 and 1 at 2.79 Å). O3, O5, O11, O12, O16, O23 and O24 have 1 Mo at 1.74 to 1.78 Å and 2 Bi at 2.50 to 3.01 Å. O4 and O13 have 3 Bi at 2.13 to 2.34 Å. O7, O8 and O9 have 4 Bi at 2.14 to 2.70 Å. O10 and O17 have 4 Bi (2 at 2.13 to 2.17 and 2 at 2.57 to 2.70 Å, the nearest two 119 to 121° apart). O18 and O22 have 1 Mo at 1.75 to 1.82 Å and 2 Bi at 2.61 to 2.88 Å. The shortest Bi–Bi distance is 3.66 Å, Mo–Mo 3.69 Å and Bi–Mo 3.72 Å.", "Formation energy: −1.660 eV per atom, from rhombohedral Bi (space group R-3m), bcc Mo (space group Im-3m) and O₂ molecules.", "Magnetism: no moments survive from a start with parallel spins.", "Band gap (PBEsol): 2.28 eV, direct, at a point near k = (0.17, 0, 0.48). The conduction bands are as low at the zone-boundary point k = (0, 0.5, 0.5), to within 0.01 eV. Spin–orbit coupling, which is left out, may narrow this gap. In our tests on 266 insulators with bismuth, pooled over methods from PBE and r²SCAN to hybrids and G₀W₀, it took 0.45 eV off the gap in the median, and up to 1.7. Here k is in the reciprocal axes of the conventional cell."]}, "run_times": {"this_calculation": ["The learned potential PET-MAD, first guess at the structure, which DFT may not use (144 atoms): 48 s on 4 vCPUs (AMD EPYC).", "PBEsol single point (144 atoms, 6 k-points, spin-polarised): 1.9 min on 16 vCPUs (Intel Xeon).", "PBEsol relaxation, 2 runs (144 atoms): 94 s (28 k-points, 2 steps) and 8.1 min (6 k-points, 11 steps) on 16 vCPUs (Intel Xeon).", "PBEsol single point with band energies, 6 runs (144 atoms, 6 k-points): from 86 s (bands at 18 k-points) to 2.2 min (bands at 16 k-points) on 16 vCPUs, summing to 10 min.", "Together these used 5.9 vCPU-hours."]}}